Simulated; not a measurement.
{"material": "amorphous SiO₂/largely crystalline HfO₂ with an oxide layer of 75% Zr and 25% Sc", "family": "dipole layers between amorphous silica and largely crystalline hafnia", "design": {"dopant": "Zr", "codopant": "Sc", "share": 25}, "added_cations_1e14_per_cm2": {"Sc": 1.81, "Zr": 5.44}, "method": "Learned potentials made this structure. NEP89 quenched the two films, and PET-MAD relaxed them, and then, with every mass set to 25 u, melted the middle of the stack at 5000 K, held it at 3200 K for 4.5 ps, cooled it to 1400 K in 9 ps and then to 100 K, and relaxed it. r²SCAN at 500 eV (PAW, Γ point, dipole correction) then relaxed it for up to 12 steps, towards 0.12 eV/Å. Atoms tagged 0 stayed where the potentials put them, and those tagged 2 moved as one body. The undoped stacks' and crystalline oxides' values were calculated beforehand in the DFT code, with the same PAW files. A threshold shift is the vacuum step of a blank, which is the same stack with a layer of HfO₂, less this stack's.", "check_against_measurements": "This method missed its check: for six elements, differences between mean shifts were 0.32 V off, where 0.25 was allowed and predicting no change gives 0.44. That supports a large change's direction, and not its size. The other quantities are unchecked. Measured with Sc alone, in other stacks: −0.05 V for a whole film of its oxide, with fixed charge taken out (Adachi et al., ECS Transactions 11(4), 157, 2007). No measured shift was compared for Zr.", "limits": "There is no silicon channel, gate metal or fixed charge, and the layer was put at the interface by hand. The potentials have no explicit long-range electrostatics. PET-MAD's energies favour large dipoles more than r²SCAN's do, so it probably exaggerates differences between layers. The slab's free faces can set its gap. The melt's height is fixed by an assumed volume for each oxide, which the added thickness mostly repeats.", "note": "This is one small glass. Its step scatters from glass to glass by 0.6 to 1.2 V, depending on the layer, so only the mean of many is a prediction. A state's shares are as the DFT code divides it among the atoms, and another division would give other shares.", "zero_of_the_shifts": "The blank only adds HfO₂ to HfO₂, which should shift nothing, yet its vacuum step lies 0.26 ± 0.05 V from that of the stack with no layer, for an unknown cause. So the zero of these shifts is unsure by about that much, and those from the blank were mostly more negative than the measured ones. This layer's mean shift is negative from the blank and positive from the stack with no layer, so the calculation doesn't show which way it moves a threshold.", "threshold_shift_of_all_cells_V": {"mean": -0.095, "standard_error": 0.066, "cells": 127, "mean_from_the_stack_with_no_layer": 0.167}, "r2SCAN": {"vacuum_step_hafnia_less_silica_eV": -1.089, "slab_gap_eV": 4.017, "highest_filled_state_shares": {"O": 0.95, "Si": 0.0, "Hf": 0.04, "Zr": 0.0, "Sc": 0.0}, "lowest_empty_state_shares": {"O": 0.28, "Si": 0.01, "Hf": 0.01, "Zr": 0.69, "Sc": 0.0}, "threshold_shift_V": -0.249, "largest_force_left_eV_per_angstrom": 0.097, "dopants": {"Sc": {"effective_coordination_number": 4.75, "oxygen_bond_angstrom": 2.072, "share_of_its_oxygens_on_Si": 0.12, "share_of_its_oxygens_on_Hf": 0.62}, "Zr": {"effective_coordination_number": 4.86, "oxygen_bond_angstrom": 2.066, "share_of_its_oxygens_on_Si": 0.62, "share_of_its_oxygens_on_Hf": 0.29}}, "Si_O_Si_bridges": 39, "oxygens_on_one_Si": 18, "O_O_bonds": 0}, "structure_from_the_learned_potentials": {"cell_angstrom": [10.5, 10.5, 30.0], "elements": "O Si O O O O Si O O O Si O O O Si O O Si O Si O Si O O O Si O Si Si O Si Si O O O O Si O O O O O Si O O O O O Si Si Si Si O O O O O O O O Si O O Si Si Si O O Si O Si O Hf O O O Hf Hf Hf O O O Hf Hf O O O Hf Hf O O Hf O O O O Hf O O Hf Hf Hf O O O O O O Hf O Hf O O O O O Hf O Hf Hf O Hf O Hf O O O O O O Hf O Hf O O O O O Hf Hf O O O O O Zr Zr Sc O Zr O O O O O O O O O O Zr Zr O Sc O O Zr", "tags": "10101111011001011011101010001011110111000010000100101010010000010110110022222221112212211212111112211222112221112121212121212121221122121211121111111111111111111111111", "positions_angstrom": [[6.57, 9.46, 14.642], [9.276, 6.598, 9.209], [1.95, 10.109, 11.095], [2.996, 5.014, 5.492], [8.829, 3.03, 10.445], [10.08, 9.231, 11.692], [2.267, 4.277, 17.56], [0.434, 7.755, 13.873], [1.563, 6.036, 7.223], [8.773, 6.246, 10.68], [0.546, 0.047, 11.693], [9.256, 2.443, 7.777], [2.486, 1.594, 9.217], [8.511, 3.754, 15.96], [8.118, 1.306, 7.666], [7.652, 0.899, 11.703], [0.706, 4.021, 14.4], [5.619, 5.34, 8.763], [3.947, 1.17, 11.444], [3.045, 0.45, 10.276], [2.69, 3.009, 16.633], [3.418, 9.474, 7.746], [0.745, 0.45, 13.263], [8.483, 7.932, 8.691], [5.542, 1.518, 13.665], [4.455, 5.193, 6.195], [5.246, 6.572, 5.833], [1.819, 4.564, 6.56], [9.138, 2.455, 15.336], [4.248, 5.209, 7.853], [4.138, 0.881, 13.048], [10.457, 2.785, 10.395], [2.63, 5.874, 14.015], [0.557, 3.41, 11.769], [0.328, 7.123, 9.156], [8.45, 7.458, 12.992], [9.759, 8.516, 13.103], [7.067, 5.215, 12.386], [0.644, 3.569, 9.064], [4.739, 2.2, 7.909], [10.146, 8.079, 6.782], [4.772, 8.794, 7.171], [8.429, 6.014, 12.216], [6.522, 4.073, 8.244], [7.016, 1.912, 6.632], [3.622, 9.763, 9.349], [6.17, 6.789, 8.291], [6.303, 3.028, 11.066], [5.922, 2.996, 7.153], [5.887, 7.631, 6.918], [7.51, 2.035, 10.547], [8.675, 8.676, 7.265], [4.118, 9.803, 13.292], [8.685, 10.321, 7.314], [0.04, 1.176, 10.634], [0.257, 4.085, 6.457], [2.465, 3.141, 7.081], [0.03, 1.847, 15.852], [2.119, 8.528, 7.6], [7.323, 1.287, 9.08], [10.026, 3.853, 7.91], [3.101, 0.407, 7.013], [5.366, 3.873, 5.893], [4.218, 5.598, 13.943], [0.922, 7.451, 7.662], [5.828, 4.481, 11.625], [4.602, 4.58, 12.672], [9.201, 5.213, 8.31], [10.273, 3.729, 13.142], [5.394, 5.35, 10.334], [3.167, 1.871, 7.761], [7.318, 8.254, 6.428], [9.696, 2.407, 22.978], [8.342, 9.411, 24.439], [3.091, 5.907, 24.448], [8.341, 5.906, 24.44], [9.709, 5.906, 22.971], [7.04, 4.154, 24.077], [9.709, 9.408, 22.97], [1.628, 6.049, 20.479], [3.38, 10.495, 18.624], [3.736, 7.857, 18.874], [1.794, 7.656, 24.078], [7.046, 7.657, 24.07], [1.115, 7.909, 18.603], [8.283, 0.671, 22.488], [5.892, 2.409, 24.506], [9.856, 9.383, 18.414], [7.783, 7.51, 20.369], [3.033, 4.149, 22.497], [6.685, 6.874, 16.213], [1.787, 0.659, 24.085], [8.737, 0.647, 18.461], [4.086, 9.436, 20.928], [6.956, 2.903, 20.077], [7.014, 5.564, 20.552], [5.304, 9.344, 19.286], [0.639, 2.407, 24.508], [5.562, 4.154, 22.693], [6.934, 0.418, 17.15], [2.554, 4.105, 20.446], [4.457, 5.907, 22.976], [0.313, 4.154, 22.695], [5.901, 5.912, 24.498], [1.67, 2.318, 20.523], [1.156, 4.181, 18.77], [3.046, 7.659, 22.494], [5.561, 0.661, 22.694], [4.445, 2.408, 22.985], [4.229, 2.757, 20.681], [2.695, 0.684, 20.422], [4.259, 5.608, 20.869], [5.902, 9.405, 24.5], [4.686, 4.662, 15.225], [5.572, 7.658, 22.682], [9.343, 2.299, 20.881], [7.04, 0.66, 24.077], [6.279, 0.619, 19.037], [4.456, 9.409, 22.978], [2.613, 9.026, 17.444], [3.083, 2.41, 24.466], [2.514, 7.886, 20.465], [8.284, 4.148, 22.489], [8.527, 4.07, 20.377], [0.65, 5.91, 24.502], [5.537, 9.453, 17.118], [3.09, 9.41, 24.45], [3.656, 7.601, 16.345], [0.313, 0.661, 22.694], [3.032, 0.671, 22.499], [5.509, 4.322, 19.839], [6.135, 4.939, 18.007], [1.788, 4.154, 24.084], [8.333, 2.409, 24.457], [9.074, 7.499, 18.776], [0.324, 7.658, 22.685], [3.572, 4.584, 18.559], [8.296, 7.659, 22.484], [7.945, 0.712, 20.337], [0.146, 6.077, 19.041], [6.833, 9.345, 20.695], [0.649, 9.404, 24.501], [5.657, 1.874, 16.568], [9.565, 5.943, 20.83], [1.593, 5.548, 16.76], [1.402, 0.624, 15.134], [7.415, 0.508, 13.643], [7.928, 5.261, 16.986], [9.31, 9.548, 20.467], [4.649, 8.743, 14.94], [9.093, 4.782, 18.553], [3.045, 10.041, 15.712], [9.395, 6.526, 15.87], [9.611, 5.215, 12.972], [4.955, 7.033, 13.904], [3.085, 1.672, 14.093], [8.0, 1.266, 15.437], [0.788, 9.902, 16.93], [1.513, 9.609, 20.524], [9.017, 9.596, 14.068], [8.095, 8.013, 15.445], [0.856, 5.96, 14.886], [6.28, 7.581, 18.983], [5.129, 6.662, 17.565], [8.408, 9.263, 16.915], [9.186, 2.593, 13.645], [4.349, 2.723, 15.482]]}, "structure_after_r2SCAN": {"cell_angstrom": [10.5, 10.5, 30.0], "elements": "O Si O O O O Si O O O Si O O O Si O O Si O Si O Si O O O Si O Si Si O Si Si O O O O Si O O O O O Si O O O O O Si Si Si Si O O O O O O O O Si O O Si Si Si O O Si O Si O Hf O O O Hf Hf Hf O O O Hf Hf O O O Hf Hf O O Hf O O O O Hf O O Hf Hf Hf O O O O O O Hf O Hf O O O O O Hf O Hf Hf O Hf O Hf O O O O O O Hf O Hf O O O O O Hf Hf O O O O O Zr Zr Sc O Zr O O O O O O O O O O Zr Zr O Sc O O Zr", "tags": "10101111011001011011101010001011110111000010000100101010010000010110110022222221112212211212111112211222112221112121212121212121221122121211121111111111111111111111111", "positions_angstrom": [[6.561, 9.328, 14.415], [9.276, 6.598, 9.209], [2.062, 10.246, 11.233], [2.996, 5.014, 5.492], [8.855, 3.012, 10.434], [10.209, 9.282, 11.708], [2.104, 3.985, 17.257], [0.464, 7.727, 13.835], [1.563, 6.036, 7.223], [8.777, 6.21, 10.663], [0.62, 0.142, 11.782], [9.256, 2.443, 7.777], [2.486, 1.594, 9.217], [8.16, 3.728, 15.566], [8.118, 1.306, 7.666], [7.658, 0.819, 11.597], [0.697, 3.892, 14.341], [5.619, 5.34, 8.763], [4.105, 1.258, 11.3], [3.103, 0.484, 10.268], [2.522, 2.732, 16.255], [3.418, 9.474, 7.746], [0.732, 0.636, 13.324], [8.483, 7.932, 8.691], [5.61, 1.593, 13.581], [4.455, 5.193, 6.195], [5.246, 6.572, 5.833], [1.819, 4.564, 6.56], [8.967, 2.432, 15.168], [4.248, 5.209, 7.853], [4.229, 0.956, 12.904], [10.48, 2.764, 10.374], [2.52, 5.769, 13.748], [0.599, 3.419, 11.714], [0.328, 7.123, 9.156], [8.513, 7.453, 12.923], [9.824, 8.526, 13.072], [7.084, 5.223, 12.391], [0.644, 3.569, 9.064], [4.739, 2.2, 7.909], [10.146, 8.079, 6.782], [4.772, 8.794, 7.171], [8.463, 5.991, 12.203], [6.522, 4.073, 8.244], [7.016, 1.912, 6.632], [3.622, 9.763, 9.349], [6.17, 6.789, 8.291], [6.358, 3.029, 11.063], [5.922, 2.996, 7.153], [5.887, 7.631, 6.918], [7.535, 2.026, 10.533], [8.675, 8.676, 7.265], [4.246, 9.878, 13.101], [8.685, 10.321, 7.314], [0.076, 1.167, 10.626], [0.257, 4.085, 6.457], [2.465, 3.141, 7.081], [-0.196, 1.928, 15.86], [2.119, 8.528, 7.6], [7.323, 1.287, 9.08], [10.026, 3.853, 7.91], [3.101, 0.407, 7.013], [5.366, 3.873, 5.893], [4.113, 5.602, 13.832], [0.922, 7.451, 7.662], [5.86, 4.46, 11.631], [4.659, 4.452, 12.723], [9.201, 5.213, 8.31], [10.276, 3.653, 13.074], [5.395, 5.33, 10.342], [3.167, 1.871, 7.761], [7.318, 8.254, 6.428], [9.529, 2.222, 22.633], [8.174, 9.226, 24.093], [2.924, 5.722, 24.103], [8.174, 5.721, 24.095], [9.542, 5.721, 22.626], [6.873, 3.969, 23.732], [9.542, 9.223, 22.624], [1.484, 5.886, 20.052], [3.4, 10.386, 18.297], [3.594, 7.696, 18.52], [1.627, 7.471, 23.733], [6.879, 7.472, 23.724], [0.971, 7.728, 18.128], [8.116, 0.486, 22.143], [5.724, 2.224, 24.161], [9.849, 9.328, 18.313], [7.602, 7.271, 20.036], [2.866, 3.964, 22.152], [6.583, 6.776, 15.953], [1.62, 0.474, 23.74], [8.618, 0.554, 18.238], [3.931, 9.233, 20.585], [6.815, 2.706, 19.756], [6.846, 5.343, 20.206], [5.195, 9.136, 18.95], [0.472, 2.222, 24.162], [5.395, 3.97, 22.348], [6.878, 0.301, 16.939], [2.361, 3.911, 20.122], [4.29, 5.722, 22.63], [0.146, 3.969, 22.35], [5.734, 5.727, 24.153], [1.511, 2.113, 20.172], [0.968, 3.932, 18.437], [2.878, 7.474, 22.149], [5.394, 0.476, 22.348], [4.278, 2.223, 22.64], [4.057, 2.5, 20.386], [2.637, 0.561, 20.061], [4.084, 5.389, 20.506], [5.735, 9.22, 24.154], [4.5, 4.808, 15.249], [5.405, 7.474, 22.336], [9.203, 2.145, 20.559], [6.873, 0.475, 23.732], [6.129, 0.443, 18.772], [4.289, 9.224, 22.632], [2.473, 8.989, 17.151], [2.916, 2.225, 24.121], [2.378, 7.716, 20.09], [8.117, 3.963, 22.144], [8.396, 3.899, 20.033], [0.483, 5.726, 24.157], [5.46, 9.339, 16.782], [2.923, 9.225, 24.104], [3.48, 7.555, 16.01], [0.146, 0.476, 22.349], [2.865, 0.486, 22.154], [5.344, 4.094, 19.513], [5.937, 4.756, 17.688], [1.621, 3.969, 23.739], [8.166, 2.224, 24.112], [8.996, 7.412, 18.588], [0.156, 7.473, 22.34], [3.414, 4.188, 18.255], [8.129, 7.474, 22.139], [7.778, 0.587, 20.058], [0.012, 5.927, 18.622], [6.725, 9.123, 20.336], [0.482, 9.219, 24.156], [5.576, 1.822, 16.411], [9.428, 5.721, 20.491], [1.563, 5.363, 16.546], [1.457, 0.984, 15.207], [7.42, 0.373, 13.5], [7.732, 5.175, 16.728], [9.244, 9.492, 20.282], [4.571, 8.747, 14.736], [8.943, 4.64, 18.204], [2.908, 10.019, 15.437], [9.344, 6.423, 15.758], [9.649, 5.178, 12.95], [4.835, 7.025, 13.678], [3.17, 1.751, 13.902], [7.897, 1.19, 15.275], [0.764, 10.094, 16.884], [1.393, 9.467, 19.915], [9.035, 9.57, 14.019], [8.049, 7.93, 15.303], [0.798, 5.884, 14.724], [6.121, 7.347, 18.626], [4.929, 6.453, 17.161], [8.353, 9.158, 16.769], [9.144, 2.536, 13.484], [4.481, 2.762, 15.218]]}, "run_times": ["melt and quench of 2 cells with the learned potential PET-MAD, 64 runs (167 atoms): 2,352 to 5,204 s each on 4 vCPUs (AMD EPYC, Intel Xeon).", "r²SCAN relaxation, 128 runs (167 atoms): 99 to 1,208 s each on 16 vCPUs (AMD EPYC, Intel Xeon).", "HSE06 single point, 4 runs (167 atoms): 460 to 646 s each on 16 vCPUs (AMD EPYC)."]}